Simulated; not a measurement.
{"formula": "C6H7NO3S", "space_group": "Pca2_1", "property": "electric field gradients and quadrupole couplings", "method": {"name": "r²SCAN+rVV10", "program": "dft", "known_error": "In our tests on 74 crystals, 83 quadrupole couplings of various elements lay typically 10% from the measured ones, and within 25% four times in five, though small ones can be far off."}, "notes": ["The gradients are for atoms at rest. Vzz is the tensor's principal value of largest size. A coupling is the size of eQVzz/h, for the isotope's tabulated quadrupole moment Q (Stone, IAEA, INDC(NDS)-0833, 2021). A site's number counts its element's sites in the structure's order.", "Our tests had no ²H, and no ¹⁴N in a molecule. Where water or a CH₃, NH₃ or NH₄ group turns, a measured coupling is an average, and can be far smaller.", "The remaining notes are on the crystal's structure and ground state.", "In a crystal of molecules, the gap in r²SCAN+rVV10 was typically 35 to 45% narrower than by G₀W₀ in our tests."], "values": {"sites": {"C1": {"Vzz_1e21_V_per_m2": -3.2, "asymmetry": 0.25}, "C2": {"Vzz_1e21_V_per_m2": -2.11, "asymmetry": 0.58}, "C3": {"Vzz_1e21_V_per_m2": 2.95, "asymmetry": 0.2}, "C4": {"Vzz_1e21_V_per_m2": 3.16, "asymmetry": 0.22}, "C5": {"Vzz_1e21_V_per_m2": 3.12, "asymmetry": 0.16}, "C6": {"Vzz_1e21_V_per_m2": 2.75, "asymmetry": 0.16}, "H1": {"Vzz_1e21_V_per_m2": 2.31, "asymmetry": 0.05, "isotope": "2H", "quadrupole_coupling_size_MHz": 0.159, "highest_NQR_line_MHz": 0.122}, "H2": {"Vzz_1e21_V_per_m2": 2.38, "asymmetry": 0.06, "isotope": "2H", "quadrupole_coupling_size_MHz": 0.165, "highest_NQR_line_MHz": 0.126}, "H3": {"Vzz_1e21_V_per_m2": 2.72, "asymmetry": 0.09, "isotope": "2H", "quadrupole_coupling_size_MHz": 0.188, "highest_NQR_line_MHz": 0.145}, "H4": {"Vzz_1e21_V_per_m2": 2.76, "asymmetry": 0.08, "isotope": "2H", "quadrupole_coupling_size_MHz": 0.191, "highest_NQR_line_MHz": 0.147}, "H5": {"Vzz_1e21_V_per_m2": 2.74, "asymmetry": 0.07, "isotope": "2H", "quadrupole_coupling_size_MHz": 0.189, "highest_NQR_line_MHz": 0.145}, "H6": {"Vzz_1e21_V_per_m2": 2.85, "asymmetry": 0.05, "isotope": "2H", "quadrupole_coupling_size_MHz": 0.197, "highest_NQR_line_MHz": 0.15}, "H7": {"Vzz_1e21_V_per_m2": 2.84, "asymmetry": 0.08, "isotope": "2H", "quadrupole_coupling_size_MHz": 0.196, "highest_NQR_line_MHz": 0.151}, "O1": {"Vzz_1e21_V_per_m2": 11.9, "asymmetry": 0.12, "isotope": "17O", "quadrupole_coupling_size_MHz": 7.34, "highest_NQR_line_MHz": 2.19}, "O2": {"Vzz_1e21_V_per_m2": 12.2, "asymmetry": 0.03, "isotope": "17O", "quadrupole_coupling_size_MHz": 7.57, "highest_NQR_line_MHz": 2.27}, "O3": {"Vzz_1e21_V_per_m2": 12.3, "asymmetry": 0.08, "isotope": "17O", "quadrupole_coupling_size_MHz": 7.64, "highest_NQR_line_MHz": 2.29}, "N": {"Vzz_1e21_V_per_m2": 3.09, "asymmetry": 0.03, "Vzz_axis": "towards a neighbouring C", "isotope": "14N", "quadrupole_coupling_size_MHz": 1.53, "highest_NQR_line_MHz": 1.16}, "S": {"Vzz_1e21_V_per_m2": 1.68, "asymmetry": 0.6, "isotope": "33S", "quadrupole_coupling_size_MHz": 2.82, "highest_NQR_line_MHz": 1.49}}}, "structure": {"cell": {"a": 7.439, "b": 7.21, "c": 13.787}, "sites": [["C", "4a", 0.0326, 0.2353, 0], ["C", "4a", 0.0338, 0.7376, 0.3045], ["C", "4a", 0.0695, 0.6173, 0.4658], ["C", "4a", 0.0733, 0.1183, 0.8392], ["C", "4a", 0.1038, 0.6045, 0.367], ["C", "4a", 0.1064, 0.1042, 0.938], ["H", "4a", 0.0672, 0.8166, 0.6353], ["H", "4a", 0.1028, 0.3418, 0.1331], ["H", "4a", 0.1461, 0.1128, 0.1216], ["H", "4a", 0.1223, 0.5155, 0.5161], ["H", "4a", 0.1306, 0.0182, 0.7894], ["H", "4a", 0.1857, 0.4926, 0.3386], ["H", "4a", 0.1872, -0.0083, 0.9667], ["O", "4a", 0.0685, 0.2321, 0.6231], ["O", "4a", 0.1798, 0.5548, 0.163], ["O", "4a", 0.2244, 0.8859, 0.1685], ["N", "4a", 0.0568, 0.217, 0.1041], ["S", "4a", 0.092, 0.7333, 0.1796]], "relaxed_in": "r²SCAN+rVV10", "starting_structure": "a measured one from the Crystallography Open Database"}, "ground_state": {"method": "r²SCAN+rVV10", "program": "dft", "energy_above_hull_meV_per_atom": 183, "magnetic_order": "none"}, "notes_on_the_results": {"notes": ["Among the atoms of N, Vzz lies along 4 different directions.", "By Löwdin's projections, N's p orbital along the axis of Vzz holds 1.26 electrons, and the two across it 1.42 each on average. These counts move charge from anions to cations, so they compare only between sites with like neighbours, and to about 0.03 electron. In our tests an imbalance of under 0.2 electron followed the gradient poorly."]}, "run_times": {"this_property": ["r²SCAN+rVV10 single point with electric field gradients (72 atoms, 75 k-points): 42 s on 16 vCPUs (Intel Xeon).", "r²SCAN+rVV10 single point (72 atoms, 75 k-points): 35 s on 16 vCPUs (AMD EPYC).", "Together these used 21 vCPU-minutes."]}}